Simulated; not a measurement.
{"formula": "Mg4Rh2Bi5", "space_group": "P2/m", "property": "plasma frequency and Fermi velocity", "method": {"name": "r²SCAN", "program": "The DFT code and BoltzTraP2 26.3.1", "known_error": "In our tests on 28 metals, its plasma frequencies missed the measured ones by 13% in the median and were mostly too high, most of all in the magnets Fe and FeSn, at 1.7 and 2.6 times the measured."}, "notes": ["BoltzTraP2 interpolated the bands from 11913 irreducible k-points. The sums over the Fermi surface are at 300 K, without spin–orbit coupling. The plasma frequency is Drude's, unscreened. All electrons are taken to have one mean free path λ, which isn't calculated. Correlations that make electrons heavier are left out."], "caution": "Some of these results are doubtful; see the notes after them.", "values": {"plasma_frequency_eV": 5.5, "rms_fermi_velocity_1e5_m_per_s": 8.4, "resistivity_times_mean_free_path_1e-16_ohm_m2": 14.9, "lowest_plasma_frequency_eV": 3.31, "highest_plasma_frequency_eV": 7.86, "resistivity_times_mean_free_path_along_best_axis_1e-16_ohm_m2": 8.54, "resistivity_times_mean_free_path_along_worst_axis_1e-16_ohm_m2": 30.0}, "structure": {"cell": {"a": 8.006, "b": 3.326, "c": 10.069, "beta": 98.01}, "sites": [["Mg", "2m", 0.2833, 0, 0.1644], ["Mg", "2m", 0.3369, 0, 0.5548], ["Rh", "2n", 0.4044, 0.5, 0.3577], ["Bi", "1b", 0, 0.5, 0], ["Bi", "2n", 0.048, 0.5, 0.3462], ["Bi", "2n", 0.3819, 0.5, 0.8422]], "relaxed_in": "r²SCAN", "starting_structure": "a calculated one from the Alexandria database"}, "ground_state": {"method": "r²SCAN", "program": "dft", "energy_above_hull_meV_per_atom": 94, "magnetic_order": "none"}, "notes_on_the_results": {"notes": ["The plasma frequency is 7.86 eV along b, 4.23 at 5° from c and 3.31 at 5° from the normal to the bc plane, with a root mean square of 5.50. On their own k-mesh, these sums have 0.40 states per eV and atom at the Fermi level.", "The resistivity times λ is 8.54 × 10⁻¹⁶ Ω m² along b, 19.8 at 4° from c and 30.0 at 4° from the normal to the bc plane, with a harmonic mean of 14.9.", "These figures aren't quite converged: between the two densest k-meshes that were used, the lowest, the middle and the highest plasma frequency differ by 0.05, 0.07 and 0.31 eV, and their root mean square by 3%."]}, "run_times": {"this_property": ["r²SCAN single point with band energies, 20 runs (11 atoms, 160 k-points): from 11 s (bands at 84 k-points) to 56 s (bands at 1,489 k-points) on 16 vCPUs (AMD EPYC), summing to 11 min.", "BoltzTraP2, band interpolation and Boltzmann transport, 4 runs (11 atoms): from 5 s (7 bands, 84 irreducible k-points) to 14 s (8 bands, 1,584 irreducible k-points) on 4 vCPUs (AMD EPYC), summing to 34 s.", "BoltzTraP2, band interpolation and Boltzmann transport, 2 runs (11 atoms, 8 bands): 49 s (4,350 irreducible k-points) and 6.7 min (11,913 irreducible k-points) on 32 vCPUs (Intel Xeon).", "Together these used 7.0 vCPU-hours."]}}